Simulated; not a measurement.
{"formula": "Fe31Si12", "space_group": "P321", "property": "magnetic ground state among collinear orders", "method": {"name": "r²SCAN", "program": "dft", "known_error": "On metals of V to Ni other than oxides and halides in our tests, it told rightly whether a magnet has a net moment or is an antiferromagnet in 82 of 96, made strong magnets' net moments 14% too large on average, and gave moments to 13 of 22 that have no magnetic order. Its competing phases and elements may have used any of our builds. Put on one zero, their energies agreed within 0.13 meV per atom in nine of ten, but about one magnetic run in fifty ended in another state."}, "notes": ["The moments are spins alone, and a site's is that within a sphere whose radius is about 0.4 of its atom's shortest bond.", "A label such as Fe1 counts that element's sites, in the structure's order.", "Moments that are too large can reverse the polarisation's sign, as they do in iron.", "r²SCAN puts the magnetic metals Cr, Fe and Co too low in energy beside many of their compounds, so one that has been made can seem unstable, most of all where that element is among its competing phases.", "In our tests r²SCAN made most magnetic metals' net moments too large, a few by over half. A weak moment can be several times too large, and even a large one may not be real."], "caution": "Some of these results are doubtful; see the notes after them.", "values": {"magnetic_order": "ferromagnetic", "kind_of_order_is_decided_in_this_method": true, "net_moment_μB_per_formula_unit": 74.25, "magnetisation_T": 1.73, "site_moments_μB": {"Fe1": 2.37, "Fe2": 2.51, "Fe3": 2.34, "Fe4": 2.37, "Fe5": 2.26, "Fe6": 2.45, "Fe7": 2.7, "Fe8": 2.71, "Si1": -0.09, "Si2": -0.1, "Si3": -0.09, "Si4": -0.1, "Si5": -0.11}, "spin_polarisation_at_fermi_level_percent": -44, "list_of_orders": [{"order": "parallel spins", "energy_meV_per_magnetic_atom": 0}, {"order": "spins opposed in none of the Fe4–Fe8 pairs at 2.45 Å, none of the Fe2–Fe6 pairs at 2.46 Å, none of the Fe3–Fe7 pairs at 2.48 Å, all of the Fe2–Fe2 pairs at 2.51 Å and none of the Fe1–Fe7 pairs at 2.60 Å", "energy_meV_per_magnetic_atom": 15.4}, {"order": "spins opposed in none of the Fe4–Fe8 pairs at 2.45 Å, none of the Fe2–Fe6 pairs at 2.46 Å, none of the Fe3–Fe7 pairs at 2.48 Å, none of the Fe2–Fe2 pairs at 2.51 Å and all of the Fe1–Fe7 pairs at 2.60 Å", "energy_meV_per_magnetic_atom": 16.2}, {"order": "spins opposed in all of the Fe4–Fe8 pairs at 2.45 Å, none of the Fe2–Fe6 pairs at 2.46 Å, none of the Fe3–Fe7 pairs at 2.48 Å, none of the Fe2–Fe2 pairs at 2.51 Å and none of the Fe1–Fe7 pairs at 2.60 Å", "energy_meV_per_magnetic_atom": 39}]}, "structure": {"cell": {"a": 6.846, "c": 12.341}, "sites": [["Fe", "1a", 0, 0, 0], ["Fe", "2c", 0, 0, 0.3981], ["Fe", "2d", "1/3", "2/3", 0.0674], ["Fe", "2d", "1/3", "2/3", 0.5651], ["Fe", "6g", 0.0204, 0.35, 0.1934], ["Fe", "6g", 0.0225, 0.6966, 0.6974], ["Fe", "6g", 0.0309, 0.683, 0.8988], ["Fe", "6g", 0.0444, 0.3918, 0.3982], ["Si", "2c", 0, 0, 0.2025], ["Si", "2d", "1/3", "2/3", 0.2691], ["Si", "2d", "1/3", "2/3", 0.7662], ["Si", "3e", 0.3503, 0, 0], ["Si", "3f", 0.6829, 0, 0.5]], "relaxed_in": "r²SCAN", "starting_structure": "a guess, made by putting other elements into another crystal's structure, and relaxing or resizing it with learned potentials"}, "ground_state": {"method": "r²SCAN", "program": "dft", "energy_above_hull_meV_per_atom": 62}, "notes_on_the_results": {"notes": ["By their coarse meshes of k-points, the list's energies can be several meV off.", "The polarisation is averaged over about 0.1 eV, and is negative since it favours the minority spin.", "This is the lowest state found from 43 collinear starts. The list's distances and energies, per Fe, are from rougher runs with fewer k-points, on the structure relaxed from parallel spins. With the two compared states relaxed and with the full k-points, the best other state lies 11.1 meV per Fe higher. The list leaves out further states, from +37 up."]}}